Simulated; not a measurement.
{"formula": "Ca2ZnFeO6", "space_group": "R-3", "property": "magnetic moments under pressure", "method": {"name": "r²SCAN+U (U = 2.5 eV on Fe), from cells of slightly less and more volume with the shape and atoms relaxed, at 0 K", "program": "dft", "known_error": "In our tests of r²SCAN on three strongly magnetic metals, the net moment's fall with pressure was within 12% of the measured one in two of them, but three times too small in YFe₂, and in 29 crystals whose d ln m/d ln V was 1 or more, another meta-GGA found no magnetic order in half, and typically differed by a factor of two in the rest."}, "notes": ["The remaining notes are on the crystal's structure and ground state.", "r²SCAN+U can choose the wrong magnetic order, or give one to a crystal that really has none."], "caution": "Some of these results are doubtful; see the notes after them.", "values": {"log_moment_slope_with_log_volume": 0.88, "hydrostatic_bulk_modulus_GPa": 146}, "structure": {"cell": {"a": 5.436, "c": 12.7}, "sites": [["Ca", "6c", 0, 0, 0.2514], ["Zn", "3a", 0, 0, 0], ["Fe", "3b", 0, 0, 0.5], ["O", "18f", 0.0157, 0.4368, 0.2488]], "relaxed_in": "r²SCAN+U (U = 2.5 eV on Fe)", "starting_structure": "a calculated one from the Alexandria database"}, "ground_state": {"method": "r²SCAN+U", "program": "dft", "energy_above_hull_meV_per_atom": 119, "magnetic_order": "ferromagnetic"}, "notes_on_the_results": {"notes": ["With 2% less and more volume (steps of 0.02 in ln V), and the shape and atoms relaxed, in the same magnetic order, the pressure changes by +3.06 and −2.79 GPa, which is a bulk modulus of 146 GPa. Each 1% of volume changes a by 0.31% and c by 0.38%.", "The integral of the spin density's size, which is 0.47 μB per atom, changes by −1.74% when squeezed and by +1.79% when stretched, so d ln m/d ln V is 0.88. The net moment doesn't change.", "Its elastic constants didn't settle whether the structure is mechanically stable, and these results are for it with its symmetry kept.", "The remaining notes are on the crystal's structure and ground state.", "The crystal comes out as a metal with its U, which suits insulators: a U favours moments, and an order of charges or orbitals that would open a gap can be missed."]}, "run_times": {"this_property": ["r²SCAN+U relaxation in a fixed cell, 5 runs (10 atoms, 10×10×10 k-mesh, spin-polarised): from 11 s (1 step) to 30 s (4 steps) on 16 vCPUs, summing to 1.8 min."]}}